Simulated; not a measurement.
{"step": "SiH2I2* → SiH2I* + I*", "covered_by": "acac*, 5 in the cell, or 3.4 a nm²", "abbreviations": {"acac": "acetylacetonate, C5H7O2"}, "face": "CoSi₂(111)", "about": "Part of a network of reactions for the thermal atomic layer deposition of CoSi2 on itself. The slab was cut from the crystal at rev-vdW-DF2's lattice (a = 5.349 Å), and is 10.7 Å thick, with its lowest 50% of atoms held and Si outermost. In rev-vdW-DF2 it had the lowest surface energy of 18 endings of 9 low-index faces that aren't polar, each in its smallest cell, at chemical potentials midway between those of the film's equilibria with its two neighbouring solids. In rev-vdW-DF2's tests of this slab with Cl, CO and an adatom, a finer k-mesh than the energies' moved an energy of adsorption by up to 0.02 eV (1.6%), a wider cell (where the site was the same) by 0.01 eV (1.2%), and more held layers by 0.09 eV (7.5%), where the percentages are of those energies' mean size.", "method": "Plane-wave PAW DFT in our DFT code. rev-vdW-DF2 made the structures and vibrations, from starts that learned potentials proposed, and r²SCAN+rVV10, optB88-vdW and RPBE are single points on those structures. optB88-vdW is close kin to rev-vdW-DF2, so their agreement shows little. RPBE has no dispersion, so it binds large fragments too weakly, to the slab and to each other. A star marks what is adsorbed. Energies are electronic, with no zero-point energy unless they say so. PET-MAD ran with D3 dispersion. The slab is Co48Si96, with its lowest 72 atoms held, in a cell of 1.49 nm² by 32.5 Å, with a dipole correction. Its k-mesh is 2×2 shifted for structures and 3×3 shifted for energies, which are extrapolated from a Gaussian smearing of 0.2 eV. Each energy had a search for lower electronic states. rev-vdW-DF2's also tested for a magnet, and the other methods have spin only where it found one. In a bond or a structure the slab's atoms are marked (s) and the layer's (l), and z is from the slab's highest atom under the layer alone. Atoms count as bonded within 1.22 times the sum of their covalent radii plus 0.1 Å, and hollows of different stacking aren't told apart. Wavenumbers are with the slab held still, so by the reduced mass the stretch of a bond to one of its atoms is too low, by up to about half where that atom is much the lighter. The layer is held still too, so the stretch of a heavy atom's bond to one of its light atoms can be several times too low. The layer's copies are spectators, and whatever the equation names is added to them. Every structure has that same count, which stay whole on the slab but are arranged anew, and its energy is taken against the layer alone, as its own search arranged it, which needn't be the lowest way. What is added can squeeze the spectators into the rest of a small cell, which can cost more than on a wide face at this coverage. Only a metal atom that is added, bare or in a complex, may bond to spectators, and not if one of its ligands is their like. Any other bond to one counts as another species, and so as another step. Whether such a layer would form, or last at a process's temperature, isn't tested here. Each reactant and product is at its lowest found, in a cell of its own with the whole layer. But SiH2I2* was sought by landing the free molecule, so a lower form may lie behind a barrier. A path may pass through such a form, and the values still count from the given one.", "the_layer_alone_in_rev-vdW-DF2": {"copies_by_their_bonds": {"O to 1 Si (×2)": 5}}, "search": "The learned potential PET-MAD began 18 scans and 40 guesses with the bonds half made, tried tops in 128 further arrangements of the spectators, and refined the lowest. DFT tried 1 of its lowest paths, and a lower one may exist. Moves between sites, of the spectators too, are taken to be faster than the step.", "known_errors": ["Against 15 barriers of small molecules on Ru, Rh, Ir and NiAl, derived from measurements (three are those of functionals that match molecular beams, one of them RPBE), the mean absolute error was 0.41 eV (46% of the mean size) in rev-vdW-DF2, 0.50 (55%) in r²SCAN+rVV10, 0.35 (39%) in optB88-vdW and 0.16 (18%) in RPBE. On average rev-vdW-DF2 put the 7 from the gas 0.56 eV (77%) too low, the 5 splittings on the surface 0.29 eV (31%) too low and the 3 recombinations 0.28 eV (22%) too high. In rev-vdW-DF2, 29 differences between them of over 0.2 eV (0.87 on average) were 58% off, and 86% had the right sign. So rev-vdW-DF2 missed our pass mark (0.2 eV and 25%, with differences under 50% off and 85% right in sign). RPBE met it. Trends between faces are barely tested. No measured case had a halogen, a precursor or a large ligand, or was on Mo or a silicide.", "That check is of clean faces. Among spectators only two values were checked, water's binding among O on Ru and CO's barrier to burning among O on Rh (with 0.44 of a layer, against the measured 0.5), and the mean absolute error was 0.18 eV (20% of the mean size) in rev-vdW-DF2, 0.33 (37%) in r²SCAN+rVV10, 0.18 (21%) in optB88-vdW and 0.27 (30%) in RPBE. These are too few for a pass.", "A lower arrangement may exist. A fragment that is no step's reactant has seldom had such a start.", "Of 161 random states and tops on covered faces, a search twice as long from another seed found one lower by over 0.1 eV for 29 (18%), by 1.12 eV at most, and only a higher one for 25. It found one for 1 of the 2 that had none.", "In 14 random cases with no spin in the narrower cells, VASP's r²SCAN+rVV10 gave the saddles' heights over their two ends within 0.008 eV of this program's on average (1.0% of their mean size), and 0.04 eV at worst."], "outcome": "The top is a saddle that was converged on DFT's forces, with a negative curvature along its mode. DFT relaxations from its two sides gave the structures before and after it. Those could stop at 0.05 eV/Å, so either may be a shelf and no true minimum.", "top_above_the_reactants_eV": {"covered": {"r²SCAN+rVV10": 1.27, "optB88-vdW": 0.36, "RPBE": 2.7}, "clean": {"rev-vdW-DF2": 0.34, "r²SCAN+rVV10": 0.24, "optB88-vdW": 0.46, "RPBE": 0.57}}, "top_above_the_free_molecule_eV": {"covered": {"r²SCAN+rVV10": 0.91, "optB88-vdW": -0.07, "RPBE": 2.86, "signs": "differ"}, "clean": {"rev-vdW-DF2": -0.19, "r²SCAN+rVV10": -0.29, "optB88-vdW": -0.17, "RPBE": 0.8}}, "top_above_the_products_eV": {"covered": {"r²SCAN+rVV10": 4.7, "optB88-vdW": 1.13, "RPBE": 2.69}, "clean": {"rev-vdW-DF2": 1.67, "r²SCAN+rVV10": 1.81, "optB88-vdW": 1.61, "RPBE": 1.6}}, "reaction_energy_eV": {"covered": {"r²SCAN+rVV10": -3.43, "optB88-vdW": -0.77, "RPBE": 0.02, "signs": "too near zero to tell"}, "clean": {"rev-vdW-DF2": -1.33, "r²SCAN+rVV10": -1.57, "optB88-vdW": -1.15, "RPBE": -1.03}}, "rates": {"about": "By transition-state theory, at kT/h over the highest in free energy of the top and the two sides, with no tunnelling, diffusion or count of equivalent paths. Where two fragments meet, a constant is per site, and is to be multiplied by both coverages. The adsorbate's atoms vibrate harmonically on a rigid slab, with imaginary modes and those under 50 cm⁻¹ raised to that, which understates the entropy of what is loosely bound. They leave out the layer's own vibrations and the entropy of its arrangements.", "°C": [200, 300, 400], "forward": {"rev-vdW-DF2_zero_point_change_to_the_top_eV": 0.01, "rev-vdW-DF2_prefactor_over_the_top_at_300_°C_per_s": "6.2e+11", "log10_rate_constant_per_s": {"rev-vdW-DF2": [3.8, 5.2, 6.2], "r²SCAN+rVV10": [-1.8, 0.6, 2.2], "optB88-vdW": [7.8, 8.5, 9.0], "RPBE": [-17.1, -12.0, -8.5], "range": [24.9, 20.5, 17.5], "range_without_RPBE": [9.6, 7.9, 6.8]}}, "backward": {"rev-vdW-DF2_zero_point_change_to_the_top_eV": 0.01, "rev-vdW-DF2_prefactor_over_the_top_at_300_°C_per_s": "4.9e+12", "log10_rate_constant_per_s": {"rev-vdW-DF2": [-12.2, -7.8, -4.8], "r²SCAN+rVV10": [-37.5, -28.7, -22.6], "optB88-vdW": [0.5, 2.7, 4.2], "RPBE": [-16.0, -11.0, -7.4], "range": [38.0, 31.4, 26.8], "range_without_RPBE": [38.0, 31.4, 26.8]}}, "from_the_gas": {"about": "Of an ideal gas that is trapped at every collision, and then either leaves or takes this step, on 15 sites a nm². It assumes a free way to where the path begins, which may be a ready hole in the layer, so the real chance may be orders of magnitude lower.", "collisions_per_site_and_s_at_10_Pa": [4800.0, 4400.0, 4000.0], "log10_chance_per_collision_if_the_way_in_is_free": {"rev-vdW-DF2": [-9.9, -8.9, -8.2], "r²SCAN+rVV10": [-15.1, -13.2, -11.8], "optB88-vdW": [-4.6, -4.6, -4.5], "RPBE": [-35.9, -30.3, -26.4], "range": [31.3, 25.7, 21.9], "range_without_RPBE": [10.5, 8.6, 7.3]}}}, "in_rev-vdW-DF2": {"apart": {"SiH2I2*": "it lies clear of the slab", "I*": "I to 1 Si", "SiH2I*": "Si to 1 Co and 1 Si"}, "along_the_path": {"before": {"eV_against_the_top_on_the_structures_mesh": -0.3, "parting_Si2–I5_Å": 2.49, "bonded": "it lies clear of the slab"}, "top": {"eV_against_the_top_on_the_structures_mesh": 0.0, "parting_Si2–I5_Å": 2.75, "bonded": "Si to 1 Si"}, "after": {"eV_against_the_top_on_the_structures_mesh": -0.46, "parting_Si2–I5_Å": 3.91, "bonded": "Si to 1 Si"}}, "at_the_top": {"bonds_to_the_slab_Å": {"Si2–Si(s)": [2.81]}, "own_bonds_Å": {"I1–Si2": 2.44, "Si2–H3": 1.46, "Si2–H4": 1.47, "Si2–I5": 2.75}, "bader_charge_e": -0.21, "bader_charges_e": {"I1": -0.48, "Si2": 2.03, "H3": -0.59, "H4": -0.61, "I5": -0.56}, "work_function_eV": {"the_layer_alone": 2.62, "with_it": 3.62}, "wavenumbers_cm-1": "153i 37 44 59 61 78 106 201 352 524 578 658 798 2272 2334", "to_the_nearest_spectators_Å": ["H3–H(l) 1.90", "I1–H(l) 2.61", "I5–H(l) 2.98"], "structure_Å": "I1 0.00 0.00 3.17; Si2 2.40 -0.01 2.70; H3 3.11 -1.27 2.50; H4 3.01 1.30 2.42; I5 3.05 -0.02 5.38; Si(s) 1.81 -0.22 -0.04; H(l) 2.54 -3.08 2.43; H(l) -2.10 1.33 2.36; H(l) 4.35 -2.43 4.21"}}, "notes": ["Some of the clean face's values are from a cell of another width.", "In RPBE the reactant lies above the free molecule at this structure, so barriers and rates from that state mean little there."], "doubts": ["Some of these results are doubtful; see the notes after them."], "notes_on_the_results": {"doubts": ["SiH2I2*, with the layer, moves an atom of the slab by about 0.92 Å, so it doesn't simply lie on the face as that was cut.", "I*, with the layer, moves an atom of the slab by about 0.94 Å, so it doesn't simply lie on the face as that was cut.", "SiH2I*, with the layer, moves an atom of the slab by about 0.78 Å, so it doesn't simply lie on the face as that was cut.", "The top, with the layer, moves an atom of the slab by about 0.81 Å, so it doesn't simply lie on the face as that was cut.", "Past the top one product has yet to bond to the surface. DFT didn't follow the rest of the way, so the barrier may be too low."]}, "run_times": ["a search for a fragment's layers with the learned potential PET-MAD (270 atoms): 12,859 s on 16 vCPUs (AMD EPYC).", "anneals by molecular dynamics, and relaxations with a learned potential, and not DFT (214 atoms): 112 s on one shared H100.", "relaxations with a learned potential, and not DFT (214 atoms): 5 s on one shared H100.", "rev-vdW-DF2 relaxation of a slab in our DFT code, 5 runs (214 atoms): 685 to 1,266 s each on 16 vCPUs (AMD EPYC, Intel Xeon).", "rev-vdW-DF2 single point on a slab in our DFT code, with a search for lower electronic states, 2 runs (214 to 219 atoms): 438 to 589 s each on 32 vCPUs (AMD EPYC).", "a search for a fragment's poses with the learned potential PET-MAD (149 atoms): 952 s on 16 vCPUs (AMD EPYC).", "a search for a step's saddles with the learned potential PET-MAD, 2 runs (149 to 219 atoms): 2,998 to 11,519 s each on 16 vCPUs (AMD EPYC, Intel Xeon).", "a search for a fragment's poses among spectators with the learned potential PET-MAD (219 atoms): 1,655 s on 16 vCPUs (AMD EPYC).", "rev-vdW-DF2 search for a saddle and its ends in our DFT code, with the learned potential PET-MAD choosing the steps (219 atoms): 2,570 s on 16 vCPUs (Intel Xeon).", "r²SCAN+rVV10 single point on a slab in our DFT code, with a search for lower electronic states, 2 runs (214 to 219 atoms): 324 to 381 s each on 32 vCPUs (AMD EPYC).", "optB88-vdW single point on a slab in our DFT code, with a search for lower electronic states, 2 runs (214 to 219 atoms): 86 to 90 s each on 32 vCPUs (AMD EPYC).", "RPBE single point on a slab in our DFT code, with a search for lower electronic states, 2 runs (214 to 219 atoms): 63 to 68 s each on 32 vCPUs (AMD EPYC).", "rev-vdW-DF2 single point on a slab in our DFT code, with a search for lower electronic states (214 atoms): 65 s on 16 vCPUs (AMD EPYC).", "rev-vdW-DF2 force constants of an adsorbate by finite differences in our DFT code (219 atoms): 2,941 s on 16 vCPUs (Intel Xeon)."]}